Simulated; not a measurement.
{"formula": "KI2", "space_group": "I4/mmm", "property": "spin–orbit splittings at the band edges", "method": {"name": "r²SCAN with spin–orbit coupling", "program": "dft", "known_error": "In our tests on 11 semiconductors with no atom heavier than tellurium, r²SCAN's split-off energies were typically 5% under the measured ones (in Carrier and Wei, arXiv:cond-mat/0403409), while its gaps are usually too narrow, and its spin splittings have had only one test against measurement (Sakano et al., arXiv:1205.3005)."}, "notes": ["The bands, and so the gap, were made self-consistent with spin–orbit coupling, with no atom moved.", "The crystal has an inversion, which with time reversal keeps every level twofold, so no band's spins are split.", "Coordinates of k are in the reciprocal axes of the conventional cell.", "The remaining notes are on the crystal's structure and ground state.", "The gap of a halide in r²SCAN+rVV10 is typically 25 to 35% too narrow, by our tests.", "With spin–orbit coupling a gap in r²SCAN+rVV10 is usually too narrow, so it needn't be nearer the real one than the gap without."], "caution": "The crystal's structure or ground state is in some doubt; see the notes after the results.", "values": {"r²SCAN_gap_without_the_coupling_eV": 1.63, "r²SCAN_gap_with_the_coupling_eV": 1.46, "valence_top_at": "zone-boundary point k = (0, 0, 1)", "conduction_bottom_at": "zone-boundary point k = (0, 0, 1)", "valence_spin_splitting_meV": 0, "valence_spin_splitting_coefficient_α_eV_Å": 0, "conduction_spin_splitting_meV": 0, "conduction_spin_splitting_coefficient_α_eV_Å": 0}, "structure": {"cell": {"a": 4.65, "c": 24.275}, "sites": [["K", "4e", 0, 0, 0.1464], ["I", "4e", 0, 0, 0.3059], ["I", "4e", 0, 0, 0.4407]], "relaxed_in": "r²SCAN+rVV10", "starting_structure": "a calculated one, made by putting other elements into a structure from the Materials Project or the Crystallography Open Database and relaxing it with the learned potential PET-OMat"}, "ground_state": {"method": "r²SCAN+rVV10", "program": "dft", "energy_above_hull_meV_per_atom": 38, "magnetic_order": "none"}, "notes_on_the_results": {"notes": ["Without the coupling, neither edge is a threefold level that lies clear of the other bands, so no split-off energy is given.", "The remaining notes are on the crystal's structure and ground state.", "Another structure of this formula, one built by analogy with a form of KIBr, in space group C2/m, lies 11 meV per atom below the crystal."]}, "run_times": {"this_property": ["r²SCAN single point, 2 runs (6 atoms): 8 s (49 k-points) and 13 s (144 k-points) on 4 vCPUs (Intel Xeon).", "r²SCAN single point with band energies, 2 runs (6 atoms, 49 k-points): 12 s (bands at 21 k-points) and 18 s (bands at 50 k-points) on 4 vCPUs (Intel Xeon).", "r²SCAN+SOC single point with band energies (6 atoms, 49 k-points, with a search for the band edges over many further k-points): 20 s on 16 vCPUs (Intel Xeon).", "Together these used 8.7 vCPU-minutes."]}}